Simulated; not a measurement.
{"formula": "Sc6AsN2S3", "space_group": "C2/m", "property": "plasma frequency and Fermi velocity", "method": {"name": "r²SCAN", "program": "The DFT code and BoltzTraP2 26.3.1", "known_error": "In our tests on 28 metals, its plasma frequencies missed the measured ones by 13% in the median and were mostly too high, most of all in the magnets Fe and FeSn, at 1.7 and 2.6 times the measured."}, "notes": ["BoltzTraP2 interpolated the bands from 826 irreducible k-points. The sums over the Fermi surface are at 300 K, without spin–orbit coupling. The plasma frequency is Drude's, unscreened. All electrons are taken to have one mean free path λ, which isn't calculated. Correlations that make electrons heavier are left out."], "values": {"plasma_frequency_eV": 2.57, "rms_fermi_velocity_1e5_m_per_s": 3.91, "resistivity_times_mean_free_path_1e-16_ohm_m2": 31.2, "lowest_plasma_frequency_eV": 2.07, "highest_plasma_frequency_eV": 3.09, "resistivity_times_mean_free_path_along_best_axis_1e-16_ohm_m2": 20.6, "resistivity_times_mean_free_path_along_worst_axis_1e-16_ohm_m2": 47.3}, "structure": {"cell": {"a": 15.638, "b": 3.512, "c": 7.224, "beta": 104.17}, "sites": [["Sc", "4i", 0.1735, 0, 0.1293], ["Sc", "4i", 0.1806, 0, 0.5629], ["Sc", "4i", 0.4768, 0, 0.7316], ["As", "2a", 0, 0, 0], ["N", "4i", 0.3284, 0, 0.6594], ["S", "2c", 0, 0, 0.5], ["S", "4i", 0.3374, 0, 0.1689]], "relaxed_in": "r²SCAN", "starting_structure": "a calculated one from the Alexandria database"}, "ground_state": {"method": "r²SCAN", "program": "dft", "energy_above_hull_meV_per_atom": 106, "magnetic_order": "none"}, "notes_on_the_results": {"notes": ["The plasma frequency is 3.09 eV along b, 2.45 at 14° from c and 2.07 at 14° from the normal to the bc plane, with a root mean square of 2.57. On their own k-mesh, these sums have 0.27 states per eV and atom at the Fermi level.", "The resistivity times λ is 20.6 × 10⁻¹⁶ Ω m² along b, 38.0 at 23° from c and 47.3 at 10° from [101], with a harmonic mean of 31.2."]}, "run_times": {"this_property": ["r²SCAN single point with band energies, 5 runs (12 atoms, 270 k-points): from 8 s (bands at 128 k-points) to 19 s (bands at 826 k-points) on 16 vCPUs (AMD EPYC), summing to 69 s.", "BoltzTraP2, band interpolation and Boltzmann transport, 3 runs (12 atoms, 3 bands): from 2 s (128 irreducible k-points) to 4 s (826 irreducible k-points) on 4 vCPUs (AMD EPYC), summing to 8 s.", "Together these used 19 vCPU-minutes."]}}